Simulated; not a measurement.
{"material": "amorphous Si₃₁As₁₉Se₃₇Te₁₃", "nominal_atomic_percent": {"As": 19.0, "Se": 37.0, "Si": 31.0, "Te": 13.0}, "how_its_cells_were_made": "A learned potential (a NEP) cooled 6 melts of about 100 atoms (starting temperature 1200 K) at 0.7 K/ps, under 0.3 GPa, and another, PET-MAD, annealed them. VASP, in r²SCAN+rVV10 without spin, then relaxed each glass's atoms and volume at 0 K. The melts were cooled under a load, which was chosen to bring six trial glasses near their measured densities. So fast a quench leaves more disorder than a real glass has, and the composition may really crystallise or unmix.", "cell": "Number 6 of 6. One cell's values scatter about the glass's.", "atoms_in_the_cell": {"As": 20, "Se": 38, "Si": 32, "Te": 13}, "structure": {"method": "A learned potential's quench, last relaxed in r²SCAN+rVV10 by our DFT code.", "cubic_cell_side_angstrom": 14.706, "positions_angstrom": {"As": [[11.36, 13.77, 10.85], [8.18, 7.42, 1.78], [8.61, 14.1, 2.56], [13.01, 6.54, 6.84], [4.26, 6.59, 13.02], [4.11, 0.35, 5.92], [7.68, 2.12, 5.14], [5.85, 7.93, 2.38], [8.92, 0.06, 5.83], [1.1, 2.17, 12.42], [8.94, 13.65, 11.55], [14.47, 6.8, 8.82], [1.15, 2.23, 5.64], [14.55, 10.09, 6.85], [8.08, 5.61, 12.4], [3.0, 5.69, 6.93], [10.07, 8.47, 10.47], [0.07, 2.96, 7.78], [4.36, 9.83, 5.0], [12.17, 9.79, 10.31]], "Se": [[11.21, 6.73, 14.29], [3.01, 1.88, 9.48], [8.1, 5.03, 10.08], [3.06, 8.36, 8.71], [9.74, 1.49, 14.2], [14.39, 13.61, 8.6], [11.59, 2.55, 9.17], [1.94, 4.39, 12.22], [7.61, 3.36, 1.85], [6.4, 2.85, 7.97], [11.22, 8.26, 3.99], [0.66, 13.8, 11.83], [12.78, 0.14, 5.42], [6.45, 0.35, 14.2], [1.13, 12.06, 0.11], [13.95, 8.73, 1.18], [4.5, 3.8, 4.18], [4.91, 0.73, 2.5], [8.09, 10.39, 4.38], [5.79, 2.47, 11.62], [14.28, 7.11, 12.66], [4.5, 5.5, 9.83], [5.86, 13.33, 5.4], [14.27, 4.44, 0.58], [6.21, 8.97, 11.09], [10.58, 10.56, 1.47], [1.6, 7.07, 5.51], [1.35, 12.92, 5.3], [4.08, 12.17, 12.49], [12.37, 3.64, 12.47], [8.82, 0.31, 8.24], [0.85, 10.26, 11.32], [11.29, 11.87, 7.28], [9.22, 12.54, 13.71], [13.41, 11.45, 3.55], [9.61, 4.84, 6.91], [11.19, 6.29, 10.26], [10.86, 2.34, 3.34]], "Si": [[11.01, 0.36, 8.87], [7.63, 2.32, 14.53], [13.02, 5.47, 13.66], [1.75, 11.97, 12.59], [2.64, 4.14, 10.04], [10.92, 6.42, 7.99], [4.27, 9.93, 11.89], [8.5, 14.35, 0.18], [2.77, 10.14, 10.08], [0.62, 10.83, 4.69], [4.27, 2.17, 7.56], [12.38, 9.66, 2.56], [12.42, 13.85, 7.44], [13.95, 2.68, 13.85], [6.49, 7.39, 12.76], [12.82, 8.34, 13.92], [10.96, 11.76, 9.57], [6.06, 10.09, 3.32], [13.27, 4.21, 6.43], [6.27, 13.72, 3.1], [5.38, 1.72, 4.48], [9.4, 9.19, 2.91], [3.09, 3.55, 5.97], [0.98, 12.12, 7.42], [8.67, 1.73, 3.06], [1.13, 8.2, 7.44], [6.6, 3.91, 13.2], [0.73, 14.2, 14.1], [1.24, 4.95, 8.35], [10.88, 1.43, 5.45], [6.12, 3.95, 9.94], [11.22, 3.21, 6.96]], "Te": [[5.01, 4.92, 0.2], [9.53, 8.52, 7.88], [5.38, 7.41, 4.94], [3.13, 12.27, 8.74], [3.51, 8.88, 14.05], [12.12, 10.5, 12.85], [5.58, 11.85, 1.58], [8.51, 11.51, 10.09], [13.26, 0.48, 0.21], [14.28, 3.74, 4.17], [7.74, 8.9, 14.36], [2.53, 1.24, 14.42], [2.36, 9.77, 3.21]]}}, "density": {"method": "The volume that VASP's r²SCAN+rVV10 gave after the learned potential's quench.", "known_error": "It was about 4% under the measured density in 32 chalcogenide glasses and films.", "g_per_cm3": 3.68}, "thermal_conductivity": {"method": "Calculated by the harmonic theory of Allen and Feldman, in r²SCAN+rVV10 without spin, by our plane-wave PAW DFT code. That relaxed the cell's atoms again at its volume, to 0.003 eV/Å, and found its force constants by perturbation theory, at 300 eV and Γ. They were interpolated to 4×4×4 wavevectors, with the long-ranged forces of the Born charges. A mode's diffusivity sums its couplings to the others by the heat flux, and we gave that sum's delta function a Gaussian's standard deviation of 0.49 meV, which is four spacings of the lower half of the modes. The modes have Bose–Einstein statistics, and the structure is frozen at every temperature. Anharmonicity, the long free paths of sound waves, any electrons' heat and a film's interfaces are left out.", "known_error": "It usually reads low, and it failed its check on changes. For about 35 chalcogenide glasses and films at room temperature, it gave a median of about 0.75 of the measured value, and 0.6 to 1.15 for eight in ten. Most bulk selenides read about 0.7, as did Ge₂Sb₂Te₅, the best-measured film, while one laboratory's films and two Te-rich glasses mostly read high. It followed the changes among bulk Ge–Ga–Se glasses, but among like tellurides it did worse than assuming none. Other temperatures are unchecked, and many such glasses soften or crystallise below 600 K.", "at_300_k_w_per_m_k": 0.143, "along_x_y_and_z_at_300_k_w_per_m_k": [0.14, 0.159, 0.129], "by_temperature_w_per_m_k": {"100 K": 0.12, "150 K": 0.13, "200 K": 0.136, "250 K": 0.14, "300 K": 0.143, "400 K": 0.145, "500 K": 0.147, "600 K": 0.147}}, "dielectric_response": {"method": "Perturbation theory in r²SCAN+rVV10 by our DFT code, on one shifted k-point, with the ions' part from the harmonic modes at Γ. One soft mode can dominate that part in a cell.", "known_error": "These weren't checked against measurements, and defect levels in a quenched cell's gap can inflate them. In 99 chalcogenide cells the electronic constant was a median 6% above that of a method in VASP, and the static one 9%.", "electronic_dielectric_constant": 6.23, "static_dielectric_constant": 7.6, "mean_born_charges_e": {"As": 0.04, "Se": -1.3, "Si": 1.86, "Te": -0.83}}, "run_times": ["r²SCAN+rVV10 relaxation, perturbation theory with a field and Allen–Feldman sums in our DFT code (103 atoms): 935 s on 16 vCPUs (AMD EPYC)."]}